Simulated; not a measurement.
{"formula": "Bi12TiO20", "space_group": "I23", "property": "the elastic constants, and the bulk, shear and Young's moduli", "method": {"name": "small strains, starting from the crystal as relaxed in PBEsol", "program": "our DFT code", "run_in": "PBEsol", "as_run": ["Our DFT code strained the relaxed crystal, in PBEsol."], "in_general": "The cell is strained slightly along each independent direction, its atoms are relaxed, and the elastic constants are read from the stresses, in the ground state's own method and magnetic order. The moduli are Hill's means for a dense polycrystal at 0 K. They say how a perfect crystal gives at first, and nothing of when it yields or breaks. Our DFT code, VASP or ABINIT gives the forces and stresses, and our own scripts fit the constants to them. Outside our DFT code they also relax the atoms, and they correct VASP's stress for its cutoff."}, "notes": ["Our DFT code strained the relaxed crystal, in PBEsol."], "structure": {"cell": {"a": 10.141}, "sites": [["Bi", "24f", 0.0145, 0.1761, 0.3194], ["Ti", "2a", 0, 0, 0], ["O", "8c", 0.1942, 0.1942, 0.1942], ["O", "8c", 0.3961, 0.3961, 0.3961], ["O", "24f", 0.011, 0.3679, 0.7522]], "relaxed_in": "PBEsol", "starting_structure": "a calculated one from the Materials Project"}, "values": {"bulk_modulus_in_GPa": 60, "shear_modulus_in_GPa": 33, "Young's_modulus_in_GPa": 83}, "notes_on_the_results": {"notes": ["Elastic constants in GPa (atoms relaxed under strains of about 1%): C₁₁ = 124, C₁₂ = 28.0, C₄₄ = 25.3.", "A polycrystal, by Hill's mean: bulk modulus 60.0 GPa, shear modulus 32.8 GPa, Young's modulus 83.3 GPa, Poisson's ratio 0.27."]}, "run_times": {"this_calculation": ["Our DFT code, PBEsol relaxation in a fixed cell for the elastic constants, 2 runs (33 atoms, 32 k-points): 54 s (7 steps) and 88 s (10 steps) on 16 vCPUs (AMD EPYC).", "Our DFT code, PBEsol relaxation in a fixed cell for the elastic constants (33 atoms, 32 k-points, 1 step): 21 s on 4 vCPUs (AMD EPYC).", "Together these used 39 vCPU-minutes."]}}